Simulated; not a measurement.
{"series": "Ions by the loss of NtBu from Mo(NtBu)2Brₙ, in the gas", "what_changes": "the number of Br ligands, n", "about": "These values are gathered from the members' own records, and the series may have further members that aren't given here. A pair of members is compared in the methods that have both. The methods disagree on it if two put it in opposite orders, each by more than any stated margin, and it's otherwise too close to tell if one is within that margin. Signs are counted likewise. A percentage is null where the mean size is within the margin. Agreement between methods doesn't show that they're right.", "quantities": [{"quantity": "the threshold at 0 K of dissociative attachment, with the electron on what is lost, in eV", "methods_and_checks": ["A threshold is the least energy that an electron has to bring for the parts at rest, with no barrier or resonance calculated, and a negative one means that the step gives out energy. Single points in PySCF, in a triple-zeta basis with diffuse functions (quadruple zeta for CCSD(T)), on ωB97X-D3(BJ) structures, with a shared spin–orbit shift and, unless the value is vertical, zero-point energy. A member may never have been made. Each ion has the lowest form that any start reached. Other isomers weren't searched for, and may lie lower. Thresholds of attachment aren't checked against measurements."], "members": [{"member": "e⁻ + Mo(NtBu)2 → Mo(NtBu) + NtBu⁻", "note": "The methods disagree on the spin of Mo(NtBu)2: the singlet is lower in B2GP-PLYP-D3(BJ), by up to 0.08 eV. The relaxed Mo(NtBu)2 is taken as the triplet in every method. The methods disagree on the spin of Mo(NtBu): the quintet is lower in PBE0-D3(BJ) and r²SCAN-D4, by up to 0.35 eV. The relaxed Mo(NtBu) is taken as the triplet in every method. Its own record has more doubts.", "ωB97M-V": 4.27, "PBE0-D3(BJ)": 4.59, "r²SCAN-D4": 4.77, "B2GP-PLYP-D3(BJ)": 4.87}, {"member": "e⁻ + Mo(NtBu)2Br → Mo(NtBu)Br + NtBu⁻", "note": "In the reference determinant of B2GP-PLYP-D3(BJ), Mo(NtBu)2Br is a mixture of spins (⟨S²⟩ is 0.91, against 0.75 for a pure doublet), which makes B2GP-PLYP-D3(BJ) less sure.", "ωB97M-V": 4.03, "PBE0-D3(BJ)": 4.09, "r²SCAN-D4": 4.14, "B2GP-PLYP-D3(BJ)": 4.66}, {"member": "e⁻ + Mo(NtBu)2Br2 → Mo(NtBu)Br2 + NtBu⁻", "note": "The double hybrid lies 0.75 eV outside the other functionals' range for this value. Either side may be wrong, as where one determinant describes a species badly.", "ωB97M-V": 3.91, "PBE0-D3(BJ)": 4.1, "r²SCAN-D4": 4.19, "B2GP-PLYP-D3(BJ)": 4.94}], "agreement": {"margin": 0.05, "all methods": {"on_each_member's_sign": {"agree": 3, "disagree": 0}, "on_each_pair's_order": {"agree": 1, "disagree": 2}}, "PBE0-D3(BJ) against ωB97M-V": {"on_each_member's_sign": {"agree": 3, "disagree": 0}, "on_each_pair's_order": {"agree": 2, "disagree": 0, "too_close_to_tell": 1}, "mean_difference": 0.19, "mean_absolute_difference_as_percent_of_the_mean_size": 4.7, "mean_absolute_difference_in_changes_between_members_as_percent_of_their_mean_size": 72.2}, "r²SCAN-D4 against ωB97M-V": {"on_each_member's_sign": {"agree": 3, "disagree": 0}, "on_each_pair's_order": {"agree": 2, "disagree": 0, "too_close_to_tell": 1}, "mean_difference": 0.297, "mean_absolute_difference_as_percent_of_the_mean_size": 7.3, "mean_absolute_difference_in_changes_between_members_as_percent_of_their_mean_size": 108.3}, "B2GP-PLYP-D3(BJ) against ωB97M-V": {"on_each_member's_sign": {"agree": 3, "disagree": 0}, "on_each_pair's_order": {"agree": 1, "disagree": 2}, "mean_difference": 0.753, "mean_absolute_difference_as_percent_of_the_mean_size": 18.5, "mean_absolute_difference_in_changes_between_members_as_percent_of_their_mean_size": 119.4}}}, {"quantity": "the threshold at 0 K of dissociative ionisation, in eV", "methods_and_checks": ["A threshold is the least energy that an electron has to bring for the parts at rest, with no barrier or resonance calculated, and a negative one means that the step gives out energy. Single points in PySCF, in a triple-zeta basis with diffuse functions (quadruple zeta for CCSD(T)), on ωB97X-D3(BJ) structures, with a shared spin–orbit shift and, unless the value is vertical, zero-point energy. A member may never have been made. Each ion has the lowest form that any start reached. Other isomers weren't searched for, and may lie lower. The check that follows covers only the members that are marked as within it. On 16 measured thresholds of dissociative ionisation (of halomethanes, three hydrides and three carbonyls), ωB97M-V is off by a mean of 0.25 eV (2.1%), which passes the limit of 3% that was set beforehand, as do its trends."], "members": [{"member": "e⁻ + Mo(NtBu)2 → Mo(NtBu)⁺ + NtBu + 2 e⁻", "note": "The methods disagree on the spin of Mo(NtBu)2: the singlet is lower in B2GP-PLYP-D3(BJ), by up to 0.08 eV. The relaxed Mo(NtBu)2 is taken as the triplet in every method. In the reference determinant of B2GP-PLYP-D3(BJ), Mo(NtBu)⁺ is a mixture of spins (⟨S²⟩ is 4.16, against 3.75 for a pure quartet), which makes B2GP-PLYP-D3(BJ) less sure.", "ωB97M-V": 10.54, "PBE0-D3(BJ)": 10.45, "r²SCAN-D4": 10.57, "B2GP-PLYP-D3(BJ)": 11.12}, {"member": "e⁻ + Mo(NtBu)2Br → Mo(NtBu)Br⁺ + NtBu + 2 e⁻", "note": "In the reference determinant of B2GP-PLYP-D3(BJ), Mo(NtBu)2Br is a mixture of spins (⟨S²⟩ is 0.91, against 0.75 for a pure doublet), which makes B2GP-PLYP-D3(BJ) less sure. In the reference determinant of B2GP-PLYP-D3(BJ), Mo(NtBu)Br⁺ is a mixture of spins (⟨S²⟩ is 2.29, against 2.00 for a pure triplet), which makes B2GP-PLYP-D3(BJ) less sure.", "ωB97M-V": 11.57, "PBE0-D3(BJ)": 11.52, "r²SCAN-D4": 11.63, "B2GP-PLYP-D3(BJ)": 12.12}, {"member": "e⁻ + Mo(NtBu)2Br2 → Mo(NtBu)Br2⁺ + NtBu + 2 e⁻", "note": "The double hybrid lies 0.64 eV outside the other functionals' range for this value. Either side may be wrong, as where one determinant describes a species badly.", "ωB97M-V": 12.08, "PBE0-D3(BJ)": 12.01, "r²SCAN-D4": 12.0, "B2GP-PLYP-D3(BJ)": 12.72}], "agreement": {"margin": 0.05, "all methods": {"on_each_member's_sign": {"agree": 3, "disagree": 0}, "on_each_pair's_order": {"agree": 3, "disagree": 0}}, "PBE0-D3(BJ) against ωB97M-V": {"on_each_member's_sign": {"agree": 3, "disagree": 0}, "on_each_pair's_order": {"agree": 3, "disagree": 0}, "mean_difference": -0.07, "mean_absolute_difference_as_percent_of_the_mean_size": 0.6, "mean_absolute_difference_in_changes_between_members_as_percent_of_their_mean_size": 2.6}, "r²SCAN-D4 against ωB97M-V": {"on_each_member's_sign": {"agree": 3, "disagree": 0}, "on_each_pair's_order": {"agree": 3, "disagree": 0}, "mean_difference": 0.00333, "mean_absolute_difference_as_percent_of_the_mean_size": 0.5, "mean_absolute_difference_in_changes_between_members_as_percent_of_their_mean_size": 9.1}, "B2GP-PLYP-D3(BJ) against ωB97M-V": {"on_each_member's_sign": {"agree": 3, "disagree": 0}, "on_each_pair's_order": {"agree": 3, "disagree": 0}, "mean_difference": 0.59, "mean_absolute_difference_as_percent_of_the_mean_size": 5.2, "mean_absolute_difference_in_changes_between_members_as_percent_of_their_mean_size": 5.8}}}, {"quantity": "the threshold at 0 K of dissociative attachment, with the electron on what remains, in eV", "methods_and_checks": ["A threshold is the least energy that an electron has to bring for the parts at rest, with no barrier or resonance calculated, and a negative one means that the step gives out energy. Single points in PySCF, in a triple-zeta basis with diffuse functions (quadruple zeta for CCSD(T)), on ωB97X-D3(BJ) structures, with a shared spin–orbit shift and, unless the value is vertical, zero-point energy. A member may never have been made. Each ion has the lowest form that any start reached. Other isomers weren't searched for, and may lie lower. Thresholds of attachment aren't checked against measurements."], "members": [{"member": "e⁻ + Mo(NtBu)2 → Mo(NtBu)⁻ + NtBu", "note": "The methods disagree on the spin of Mo(NtBu)2: the singlet is lower in B2GP-PLYP-D3(BJ), by up to 0.08 eV. The relaxed Mo(NtBu)2 is taken as the triplet in every method. In the reference determinant of B2GP-PLYP-D3(BJ), Mo(NtBu)⁻ is a mixture of spins (⟨S²⟩ is 4.26, against 3.75 for a pure quartet), which makes B2GP-PLYP-D3(BJ) less sure.", "ωB97M-V": 3.75, "PBE0-D3(BJ)": 3.94, "r²SCAN-D4": 4.03, "B2GP-PLYP-D3(BJ)": 4.5}, {"member": "e⁻ + Mo(NtBu)2Br → Mo(NtBu)Br⁻ + NtBu", "note": "ωB97M-V lies 0.35 eV outside the other functionals' range for this value, so the main value is unsure. In smaller compounds of transition metals where it did so, CCSD(T) usually lay towards the others. In the reference determinant of B2GP-PLYP-D3(BJ), Mo(NtBu)2Br is a mixture of spins (⟨S²⟩ is 0.91, against 0.75 for a pure doublet), which makes B2GP-PLYP-D3(BJ) less sure. Its own record has more doubts.", "ωB97M-V": 2.89, "PBE0-D3(BJ)": 3.24, "r²SCAN-D4": 3.5, "B2GP-PLYP-D3(BJ)": 3.53}, {"member": "e⁻ + Mo(NtBu)2Br2 → Mo(NtBu)Br2⁻ + NtBu", "note": "The methods disagree on the spin of Mo(NtBu)Br2⁻: the doublet is lower in B2GP-PLYP-D3(BJ), by up to 0.13 eV. The relaxed Mo(NtBu)Br2⁻ is taken as the quartet in every method. The double hybrid lies 0.76 eV outside the other functionals' range for this value. Either side may be wrong, as where one determinant describes a species badly.", "ωB97M-V": 2.49, "PBE0-D3(BJ)": 2.72, "r²SCAN-D4": 2.93, "B2GP-PLYP-D3(BJ)": 3.69}], "agreement": {"margin": 0.05, "all methods": {"on_each_member's_sign": {"agree": 3, "disagree": 0}, "on_each_pair's_order": {"agree": 2, "disagree": 1}}, "PBE0-D3(BJ) against ωB97M-V": {"on_each_member's_sign": {"agree": 3, "disagree": 0}, "on_each_pair's_order": {"agree": 3, "disagree": 0}, "mean_difference": 0.257, "mean_absolute_difference_as_percent_of_the_mean_size": 8.4, "mean_absolute_difference_in_changes_between_members_as_percent_of_their_mean_size": 12.7}, "r²SCAN-D4 against ωB97M-V": {"on_each_member's_sign": {"agree": 3, "disagree": 0}, "on_each_pair's_order": {"agree": 3, "disagree": 0}, "mean_difference": 0.443, "mean_absolute_difference_as_percent_of_the_mean_size": 14.6, "mean_absolute_difference_in_changes_between_members_as_percent_of_their_mean_size": 26.2}, "B2GP-PLYP-D3(BJ) against ωB97M-V": {"on_each_member's_sign": {"agree": 3, "disagree": 0}, "on_each_pair's_order": {"agree": 2, "disagree": 1}, "mean_difference": 0.863, "mean_absolute_difference_as_percent_of_the_mean_size": 28.4, "mean_absolute_difference_in_changes_between_members_as_percent_of_their_mean_size": 44.4}}}]}